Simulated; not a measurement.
{"formula": "RhPd5Sn2", "space_group": "Pbam", "property": "relaxed structure and formation energy", "method": {"name": "r²SCAN", "program": "dft", "known_error": "On alloys and other crystals with few anions or none in our tests, it missed measured formation enthalpies by 0.05 eV per atom and volumes by 1.5% on average. Its competing phases and elements may have used any of our builds. Put on one zero, their energies agreed within 0.13 meV per atom in nine of ten, but about one magnetic run in fifty ended in another state."}, "notes": ["A learned potential took the relaxation's first steps, and DFT finished it. No distortion of lower symmetry was looked for, except any that an order of spins or orbitals brings, so the crystal may be unstable against one.", "The values with spin–orbit coupling rest on a further run, with no atom moved. All the others leave it out.", "The hull is built from a list of measured and predicted phases of these elements, in the same method. Most of those were relaxed by a learned potential and then loosely by DFT, which in a few left the potential's cell as it was.", "In our tests the cohesive energies of 22 transition metals missed by 0.4 eV per atom on average, and a compound carries its elements' errors in proportion.", "The states at the Fermi level are averaged over about 0.1 eV.", "A label such as Pd1 counts that element's sites, in the structure's order.", "The formation energy is relative to fcc Rh, fcc Pd (ferromagnetic in r²SCAN, unlike the real metal; the moments lower that metal by about 10 meV per Pd atom) and grey Sn.", "Our list of phases has no other structure of this formula, so none was compared.", "r²SCAN puts grey tin, the reference for Sn, about 0.1 eV per atom too far below white tin, the metal (against the real difference in Mehl et al., arXiv:2010.07168). So a metal's formation energy can be about 0.1 eV too high for each Sn atom, as our fit to measured intermetallics also finds, with a wide scatter. That changes its energy above the hull only where elemental Sn is a competing phase."], "structure": {"cell": {"a": 5.669, "b": 11.343, "c": 3.948}, "sites": [["Rh", "2a", 0, 0, 0], ["Pd", "2c", 0, 0.5, 0], ["Pd", "4g", 0.0096, 0.251, 0], ["Pd", "4h", 0.2464, 0.6259, 0.5], ["Sn", "4h", 0.2409, 0.878, 0.5]], "relaxed_in": "r²SCAN", "before_relaxation": {"source": "a calculated one from the Alexandria database", "space_group": "Pbam", "cell": {"a": 5.718, "b": 11.432, "c": 3.99}, "sites": [["Rh", "2a", 0, 0, 0], ["Pd", "2c", 0, 0.5, 0], ["Pd", "4g", 0.0093, 0.2507, 0], ["Pd", "4h", 0.2458, 0.6261, 0.5], ["Sn", "4h", 0.2411, 0.8781, 0.5]]}}, "values": {"formation_energy_eV_per_atom": -0.422, "energy_above_hull_meV_per_atom": 43, "cohesive_energy_eV_per_atom": 4.48, "band_gap_eV": 0.0, "states_at_fermi_level_per_eV_per_atom": 0.74, "unenhanced_sommerfeld_coefficient_mJ_per_K2_per_mol_of_atoms": 1.75, "density_g_per_cm3": 11.41, "volume_Å3_per_atom": 15.87, "magnetic_order": "none", "formation_energy_with_spin_orbit_eV_per_atom": -0.419, "band_gap_with_spin_orbit_eV": 0.0, "states_at_fermi_level_with_spin_orbit_per_eV_per_atom": 0.69, "dimensions_of_bonding": 3, "is_polar": false, "nearest_neighbours_Å": {"Rh–Sn": 2.77, "Pd–Pd": 2.8}, "neighbours": {"Rh": "4 Sn at 2.77 Å and 8 Pd (6 at 2.83 and 2 at 2.85 Å) [cuboctahedron]", "Pd1": "6 Pd (4 at 2.81 and 2 at 2.83 Å), 4 Sn at 2.82 Å and 2 Rh at 2.83 Å [cuboctahedron]", "Pd2": "7 Pd (2 at 2.80, 2 at 2.82 and 3 at 2.83 Å), 4 Sn (2 at 2.82 and 2 at 2.84 Å) and 1 Rh at 2.85 Å [cuboctahedron]", "Pd3": "6 Pd (2 at 2.80, 2 at 2.81 and 2 at 2.82 Å), 4 Sn at 2.80 to 2.87 Å and 2 Rh at 2.83 Å [cuboctahedron]", "Sn": "2 Rh at 2.77 Å and 10 Pd at 2.80 to 2.87 Å [cuboctahedron]"}, "shortest_distances_of_other_pairs_Å": {"Sn–Sn": 3.89, "Rh–Rh": 3.95}, "lowest_mixture_of_other_formulas": [{"formula": "Pd3Sn", "space_group": "Pm-3m", "share_of_atoms": 0.833, "formation_energy_eV_per_atom": -0.5, "structure_is_from": "the Materials Project"}, {"formula": "Rh3Sn", "space_group": "I4/mmm", "share_of_atoms": 0.167, "formation_energy_eV_per_atom": -0.289, "structure_is_from": "our own calculations"}], "energy_above_that_mixture_meV_per_atom": 43}, "notes_on_the_results": {"notes": ["No lower state came from starting with parallel or opposed spins."]}, "run_times": {"relaxation_and_ground_state": ["The learned potential PET-MAD, first guess at the structure, which DFT may not use (16 atoms): 18 s on 4 vCPUs (Intel Xeon).", "r²SCAN single point, 4 runs (16 atoms): from 14 s (144 k-points, light settings) to 27 s (32 k-points, spin-polarised) on 4 vCPUs (AMD EPYC), summing to 75 s.", "r²SCAN single point, 9 runs: from 8 s (16 atoms, 150 k-points, spin-polarised, light settings) to 89 s (32 atoms, 81 k-points, spin-polarised, light settings) on 16 vCPUs, summing to 4.8 min.", "r²SCAN relaxation (16 atoms, 160 k-points, 4 steps): 23 s on 16 vCPUs (Intel Xeon).", "r²SCAN single point with band energies (16 atoms, 180 k-points, bands at 153 k-points): 22 s on 16 vCPUs (AMD EPYC).", "r²SCAN single point with density of states (16 atoms, 72 k-points, 576-point k-mesh for the density of states): 25 s on 16 vCPUs (Intel Xeon).", "r²SCAN+SOC single point with density of states (16 atoms, 72 k-points, 576-point k-mesh for the density of states): 37 s on 16 vCPUs (AMD EPYC).", "Together these used 1.8 vCPU-hours."]}}